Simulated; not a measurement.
{"step": "AlH(CH3)2* → AlH(CH3)* + CH3*", "covered_by": "acac*, 5 in the cell, or 2.5 a nm²", "abbreviations": {"acac": "acetylacetonate, C5H7O2"}, "face": "Al₃Sc(111)", "about": "Part of a network of reactions for the thermal atomic layer deposition of Al3Sc on itself. The slab was cut from the crystal at rev-vdW-DF2's lattice (a = 4.094 Å), and is 7.3 Å thick, with its lowest 50% of atoms held and Al and Sc outermost. In rev-vdW-DF2 it had the lowest surface energy of 9 endings of 5 low-index faces that aren't polar, each in its smallest cell, at chemical potentials midway between those of the film's equilibria with its two neighbouring solids. In rev-vdW-DF2's tests of this slab with Cl, CO and an adatom, a finer k-mesh than the energies' moved an energy of adsorption by up to 0.03 eV (2.3%), a wider cell (where the site was the same) by 0.04 eV (2.8%), and more held layers by 0.11 eV (7.6%), where the percentages are of those energies' mean size.", "method": "Plane-wave PAW DFT in our DFT code. rev-vdW-DF2 made the structures and vibrations, from starts that learned potentials proposed, and r²SCAN+rVV10, optB88-vdW and RPBE are single points on those structures. optB88-vdW is close kin to rev-vdW-DF2, so their agreement shows little. RPBE has no dispersion, so it binds large fragments too weakly, to the slab and to each other. A star marks what is adsorbed. Energies are electronic, with no zero-point energy unless they say so. PET-MAD ran with D3 dispersion. The slab is Al84Sc28, with its lowest 56 atoms held, in a cell of 2.03 nm² by 25 Å, with a dipole correction. Its k-mesh is 2×2 shifted for structures and 2×2 shifted for energies, which are extrapolated from a Gaussian smearing of 0.2 eV. Each energy had a search for lower electronic states. rev-vdW-DF2's also tested for a magnet, and the other methods have spin only where it found one. In a bond or a structure the slab's atoms are marked (s) and the layer's (l), and z is from the slab's highest atom under the layer alone. Atoms count as bonded within 1.22 times the sum of their covalent radii plus 0.1 Å, and hollows of different stacking aren't told apart. Wavenumbers are with the slab held still, so by the reduced mass the stretch of a bond to one of its atoms is too low, by up to about half where that atom is much the lighter. The layer is held still too, so the stretch of a heavy atom's bond to one of its light atoms can be several times too low. The layer's copies are spectators, and whatever the equation names is added to them. Every structure has that same count, which stay whole on the slab but are arranged anew, and its energy is taken against the layer alone, as its own search arranged it, which needn't be the lowest way. What is added can squeeze the spectators into the rest of a small cell, which can cost more than on a wide face at this coverage. Only a metal atom that is added, bare or in a complex, may bond to spectators, and not if one of its ligands is their like. Any other bond to one counts as another species, and so as another step. Whether such a layer would form, or last at a process's temperature, isn't tested here. Each reactant and product is at its lowest found, in a cell of its own with the whole layer. But AlH(CH3)2* was sought by landing the free molecule, so a lower form may lie behind a barrier. A path may pass through such a form, and the values still count from the given one.", "the_layer_alone_in_rev-vdW-DF2": {"copies_by_their_bonds": {"C to 1 Al; O to 1 Al and 1 Sc (×2)": 3, "C to 1 Al; O to 1 Al and 1 Sc; O to 2 Al and 1 Sc": 1, "O to 1 Al and 1 Sc; O to 1 Sc": 1}}, "search": "The learned potential PET-MAD began 18 scans and 40 guesses with the bonds half made, tried tops in 64 further arrangements of the spectators, and refined the lowest. DFT tried 3 of its lowest paths, and a lower one may exist. Moves between sites, of the spectators too, are taken to be faster than the step.", "known_errors": ["Against 15 barriers of small molecules on Ru, Rh, Ir and NiAl, derived from measurements (three are those of functionals that match molecular beams, one of them RPBE), the mean absolute error was 0.41 eV (46% of the mean size) in rev-vdW-DF2, 0.50 (55%) in r²SCAN+rVV10, 0.35 (39%) in optB88-vdW and 0.16 (18%) in RPBE. On average rev-vdW-DF2 put the 7 from the gas 0.56 eV (77%) too low, the 5 splittings on the surface 0.29 eV (31%) too low and the 3 recombinations 0.28 eV (22%) too high. In rev-vdW-DF2, 29 differences between them of over 0.2 eV (0.87 on average) were 58% off, and 86% had the right sign. So rev-vdW-DF2 missed our pass mark (0.2 eV and 25%, with differences under 50% off and 85% right in sign). RPBE met it. Trends between faces are barely tested. No measured case had a halogen, a precursor or a large ligand, or was on Mo or a silicide.", "In all 26 whole reactions that were checked against tabulated enthalpies (of metal halides, carbonyls and RuO₄), all four methods put the way from the gaseous precursor to the film too far uphill, by a mean 1.6 to 1.9 eV a molecule (47% to 57% of the mean size). Their spread doesn't show this error, and how it's shared among the steps is unknown.", "That check is of clean faces. Among spectators only two values were checked, water's binding among O on Ru and CO's barrier to burning among O on Rh (with 0.44 of a layer, against the measured 0.5), and the mean absolute error was 0.18 eV (20% of the mean size) in rev-vdW-DF2, 0.33 (37%) in r²SCAN+rVV10, 0.18 (21%) in optB88-vdW and 0.27 (30%) in RPBE. These are too few for a pass.", "A lower arrangement may exist. A fragment that is no step's reactant has seldom had such a start.", "Of 161 random states and tops on covered faces, a search twice as long from another seed found one lower by over 0.1 eV for 29 (18%), by 1.12 eV at most, and only a higher one for 25. It found one for 1 of the 2 that had none.", "In 14 random cases with no spin in the narrower cells, VASP's r²SCAN+rVV10 gave the saddles' heights over their two ends within 0.008 eV of this program's on average (1.0% of their mean size), and 0.04 eV at worst."], "outcome": "The top is a saddle that was converged on DFT's forces, with a negative curvature along its mode. DFT relaxations from its two sides gave the structures before and after it. Those could stop at 0.05 eV/Å, so either may be a shelf and no true minimum.", "top_above_the_reactants_eV": {"covered": {"rev-vdW-DF2": 0.37, "r²SCAN+rVV10": 0.39, "optB88-vdW": 0.39, "RPBE": 0.4, "range": "0.03 eV, 8% of their mean size (0.02 eV without RPBE)"}, "clean": {"rev-vdW-DF2": 0.45, "r²SCAN+rVV10": 0.53, "optB88-vdW": 0.42, "RPBE": 0.44}}, "top_above_the_free_molecule_eV": {"covered": {"rev-vdW-DF2": -1.01, "r²SCAN+rVV10": -0.88, "optB88-vdW": -1.06, "RPBE": -0.25, "range": "0.81 eV, 101% of their mean size (0.18 eV without RPBE)", "signs": "agree"}, "clean": {"rev-vdW-DF2": -1.17, "r²SCAN+rVV10": -1.28, "optB88-vdW": -1.17, "RPBE": -0.45}}, "top_above_the_products_eV": {"covered": {"rev-vdW-DF2": 0.87, "r²SCAN+rVV10": 1.05, "optB88-vdW": 0.93, "RPBE": 0.47, "range": "0.58 eV, 70% of their mean size (0.18 eV without RPBE)"}}, "reaction_energy_eV": {"covered": {"rev-vdW-DF2": -0.5, "r²SCAN+rVV10": -0.67, "optB88-vdW": -0.55, "RPBE": -0.07, "range": "0.60 eV, 134% of their mean size (0.17 eV without RPBE)", "signs": "agree"}}, "rise_of_the_top_from_the_clean_face_eV": {"rev-vdW-DF2": 0.16, "r²SCAN+rVV10": 0.4, "optB88-vdW": 0.11, "RPBE": 0.19, "range": "0.29 eV, 135% of their mean size (0.29 eV without RPBE)", "signs": "agree"}, "entrance": "PET-MAD pressed the molecule through the layer onto the slab and lifted it off in several ways, and DFT relaxed only the highest point of the lowest one or two, with the height of its centre held and springs that keep its bonds from stretching far, which can raise it. A point whose layer then moved by over 0.8 Å is passed over, so the easiest way in may be lower. It lay 5.3 Å from the slab, and at -0.18 eV against the free molecule in rev-vdW-DF2. So no clear barrier over the gas was seen, but the potential may hide one further in. The layer moved by up to 0.7 Å in that relaxation, so a point further in may lie higher.", "rates": {"about": "By transition-state theory, at kT/h over the highest in free energy of the top and the two sides, with no tunnelling, diffusion or count of equivalent paths. Where two fragments meet, a constant is per site, and is to be multiplied by both coverages. The adsorbate's atoms vibrate harmonically on a rigid slab, with imaginary modes and those under 50 cm⁻¹ raised to that, which understates the entropy of what is loosely bound. They leave out the layer's own vibrations and the entropy of its arrangements.", "°C": [200, 300, 400], "forward": {"rev-vdW-DF2_zero_point_change_to_the_top_eV": -0.01, "rev-vdW-DF2_prefactor_over_the_top_at_300_°C_per_s": "2.1e+12", "log10_rate_constant_per_s": {"rev-vdW-DF2": [8.5, 9.2, 9.7], "r²SCAN+rVV10": [8.3, 9.0, 9.5], "optB88-vdW": [8.3, 9.0, 9.5], "RPBE": [8.2, 8.9, 9.4], "range": [0.3, 0.3, 0.3], "range_without_RPBE": [0.2, 0.2, 0.2]}}, "backward": {"rev-vdW-DF2_zero_point_change_to_the_top_eV": -0.01, "rev-vdW-DF2_prefactor_over_the_top_at_300_°C_per_s": "8.5e+12", "log10_rate_constant_per_s": {"rev-vdW-DF2": [3.8, 5.4, 6.6], "r²SCAN+rVV10": [1.8, 3.8, 5.2], "optB88-vdW": [3.1, 4.9, 6.1], "RPBE": [8.0, 8.9, 9.6], "range": [6.2, 5.1, 4.4], "range_without_RPBE": [2.0, 1.6, 1.4]}}, "from_the_gas": {"about": "Of an ideal gas that is trapped at every collision, and then either leaves or takes this step, on 15 sites a nm². It assumes a free way to where the path begins, which may be a ready hole in the layer, so the real chance may be orders of magnitude lower.", "collisions_per_site_and_s_at_10_Pa": [11000.0, 9600.0, 8900.0], "log10_chance_per_collision_if_the_way_in_is_free": {"rev-vdW-DF2": [0.0, 0.0, 0.0], "r²SCAN+rVV10": [0.0, 0.0, -0.2], "optB88-vdW": [0.0, 0.0, 0.0], "RPBE": [-3.9, -4.2, -4.3], "range": [3.9, 4.2, 4.3], "range_without_RPBE": [0.0, 0.0, 0.2]}}}, "in_rev-vdW-DF2": {"apart": {"AlH(CH3)2*": "Al to 2 Al and 1 Sc; H to 1 Sc", "AlH(CH3)*": "Al to 2 Al and 1 Sc; H to 1 Sc; Al to a spectator's C", "CH3*": "C to 1 Al and 1 Sc"}, "along_the_path": {"before": {"eV_against_the_top_on_the_structures_mesh": -0.37, "parting_Al1–C6_Å": 2.01, "bonded": "Al to 2 Al and 1 Sc; H to 1 Sc"}, "top": {"eV_against_the_top_on_the_structures_mesh": 0.0, "parting_Al1–C6_Å": 2.66, "bonded": "Al to 3 Al and 1 Sc; C to 1 Al; H to 1 Sc"}, "after": {"eV_against_the_top_on_the_structures_mesh": -0.07, "parting_Al1–C6_Å": 3.4, "bonded": "Al to 2 Al and 1 Sc; C to 1 Al; H to 1 Sc"}}, "at_the_top": {"bonds_to_the_slab_Å": {"Al1–Al(s)": [2.64, 2.9, 3.15], "Al1–Sc(s)": [2.72], "C6–Al(s)": [2.1], "H10–Sc(s)": [2.02]}, "own_bonds_Å": {"Al1–C2": 1.97, "Al1–H10": 1.67}, "bader_charge_e": "not given, as its basins were doubtful", "work_function_eV": {"the_layer_alone": 3.25, "with_it": 3.12}, "wavenumbers_cm-1": "97i 93 107 126 158 164 178 213 241 386 475 565 616 628 639 654 1122 1166 1189 1370 1393 1400 1409 1515 2872 2927 2953 2995 3016 3030", "to_the_nearest_spectators_Å": ["H7–H(l) 2.33", "H5–C(l) 2.80", "H9–H(l) 2.89"], "structure_Å": "Al1 0.00 0.00 1.80; C2 -0.70 0.49 3.57; H3 -0.62 1.58 3.67; H4 -0.13 0.03 4.40; H5 -1.76 0.22 3.70; C6 0.81 -2.49 2.27; H7 1.82 -2.90 2.47; H8 0.70 -1.68 3.02; H9 0.08 -3.26 2.54; H10 1.58 0.46 1.53; Sc(s) 1.39 0.54 -0.48; Al(s) 0.80 -2.28 0.18; Al(s) -0.75 2.30 -0.23; Al(s) -1.37 -0.48 -0.40; H(l) 2.98 -4.91 2.46; C(l) -3.08 -2.17 4.31; H(l) -1.82 -5.41 2.79"}}, "notes": ["Some of the clean face's values are from a cell of another width."], "doubts": ["Some of these results are doubtful; see the notes after them."], "notes_on_the_results": {"doubts": ["In rev-vdW-DF2 1 of 6 starts of AlH(CH3)2* on the clean face didn't stay as they were. The lowest of those became Al(CH3)2* + H*, 0.02 eV below the given state, which may be short-lived."]}, "run_times": ["a search for a fragment's layers with the learned potential PET-MAD (252 atoms): 11,792 s on 16 vCPUs (AMD EPYC).", "anneals by molecular dynamics, and relaxations with a learned potential, and not DFT (182 atoms): 120 s on one shared H100.", "relaxations with a learned potential, and not DFT (182 atoms): 3 s on one shared H100.", "rev-vdW-DF2 relaxation of a slab in our DFT code, 4 runs (182 atoms): 227 to 508 s each on 16 vCPUs (AMD EPYC).", "rev-vdW-DF2 single point on a slab in our DFT code, with a search for lower electronic states, 4 runs (182 to 192 atoms): 84 to 517 s each on 16 vCPUs (AMD EPYC, Intel Xeon).", "a search for a fragment's poses with the learned potential PET-MAD (122 atoms): 1,360 s on 16 vCPUs (AMD EPYC).", "a search for a step's saddles with the learned potential PET-MAD, 2 runs (122 to 192 atoms): 907 to 3,192 s each on 16 vCPUs (AMD EPYC, Intel Xeon).", "a search for a fragment's poses among spectators with the learned potential PET-MAD (192 atoms): 3,132 s on 16 vCPUs (Intel Xeon).", "rev-vdW-DF2 search for a saddle and its ends in our DFT code, with the learned potential PET-MAD choosing the steps (192 atoms): 2,077 s on 16 vCPUs (AMD EPYC).", "r²SCAN+rVV10 single point on a slab in our DFT code, with a search for lower electronic states, 2 runs (182 to 192 atoms): 177 to 301 s each on 16 vCPUs (Intel Xeon).", "optB88-vdW single point on a slab in our DFT code, with a search for lower electronic states, 2 runs (182 to 192 atoms): 55 to 68 s each on 16 vCPUs (AMD EPYC).", "RPBE single point on a slab in our DFT code, with a search for lower electronic states, 2 runs (182 to 192 atoms): 36 to 45 s each on 16 vCPUs (AMD EPYC).", "rev-vdW-DF2 force constants of an adsorbate by finite differences in our DFT code, 2 runs (192 atoms): 704 to 1,158 s each on 16 vCPUs (AMD EPYC, Intel Xeon)."]}